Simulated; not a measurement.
{"formula": "K5AuAs2", "space_group": "P6_3/mmc", "property": "Seebeck coefficient against doping and temperature", "of": {"carriers": "electrons"}, "method": {"name": "Boltzmann equation at a constant relaxation time, on r²SCAN's bands with spin–orbit coupling and without rVV10", "program": "The DFT code and BoltzTraP2 26.3.1", "known_error": "In our tests on 18 doped crystals with gaps under 1 eV in r²SCAN, it missed 76 measured coefficients by 24 μV/K in the median, and nine in ten by under 100. Our checks add no k-points between the lines that a note describes, so a value can occasionally be off by several times what they show, above all where many bands cross near an edge, as in a supercell."}, "notes": ["Each mass is that of one parabolic band with as many electrons and the same conductivity or Seebeck coefficient. Those are of the electrons alone, and count the undoped crystal's own among them.", "The values without an axis are for grains of all orientations side by side.", "While one sign of carrier conducts, the coefficient depends on how the relaxation time changes with energy, and not on its length. The second set of values has scattering in proportion to the density of states, which in doped crystals missed measurements by more, nearly always falling short, and sometimes had the wrong sign.", "Doping only moves the Fermi level in the static crystal's bands, which is crude at 10²¹ per cm³. Phonon drag and polarons are left out, and whether the crystal can be so doped or so heated isn't calculated."], "caution": "Some of these results are doubtful; see the notes after them.", "structure": {"cell": {"a": 5.676, "c": 19.194}, "sites": [["K", "2c", "1/3", "2/3", 0.25], ["K", "4e", 0, 0, 0.1484], ["K", "4f", "1/3", "2/3", 0.0494], ["Au", "2d", "1/3", "2/3", 0.75], ["As", "4f", "1/3", "2/3", 0.6207]], "relaxed_in": "r²SCAN+rVV10", "starting_structure": "a measured one from the Crystallography Open Database"}, "values": {"net_doping_per_cm3": [1e+18, 1e+19, 1e+20, 1e+21], "seebeck_coefficient_microvolt_per_K": {"300 K": [-337, -155, -44, null], "600 K": [-427, -237, -86, null], "900 K": [-376, -287, -125, null]}, "seebeck_coefficient_with_scattering_by_density_of_states_microvolt_per_K": {"300 K": [-290, -115, null, null], "600 K": [-376, -187, null, null], "900 K": [-351, -232, -70, null]}, "seebeck_coefficient_by_axis_microvolt_per_K": {"a": {"300 K": [-336, -154, -42, null], "600 K": [-424, -234, -82, null], "900 K": [-351, -282, -119, null]}, "c": {"300 K": [-338, -156, null, null], "600 K": [-430, -239, null, null], "900 K": [-404, -293, null, null]}}, "conductivity_over_relaxation_time_1e18_per_ohm_m_s": {"300 K": [0.095, 0.93, 8.1, null], "600 K": [0.091, 0.89, 7.9, null], "900 K": [0.21, 0.86, 7.5, null]}, "conductivity_over_relaxation_time_by_axis_1e18_per_ohm_m_s": {"a": {"300 K": [0.077, 0.75, 6.4, null], "600 K": [0.073, 0.71, 6.2, null], "900 K": [0.17, 0.68, 5.8, null]}, "c": {"300 K": [0.13, 1.3, 12, null], "600 K": [0.13, 1.2, null, null], "900 K": [0.3, 1.2, null, null]}}, "undoped_seebeck_coefficient_microvolt_per_K": {"600 K": -540, "900 K": -375}, "undoped_seebeck_coefficient_with_scattering_by_density_of_states_microvolt_per_K": {"600 K": -574, "900 K": -373}, "undoped_seebeck_coefficient_by_axis_microvolt_per_K": {"a": {"600 K": -493, "900 K": -338}, "c": {"600 K": -598, "900 K": -420}}, "undoped_conductivity_over_relaxation_time_1e18_per_ohm_m_s": {"600 K": 0.0094, "900 K": 0.17}, "undoped_conductivity_over_relaxation_time_by_axis_1e18_per_ohm_m_s": {"a": {"600 K": 0.0077, "900 K": 0.14}, "c": {"600 K": 0.013, "900 K": 0.23}}, "undoped_carriers_of_each_sign_per_cm3": {"600 K": 9.8e+16, "900 K": 1.9e+18}, "fermi_level_above_the_conduction_band_bottom_eV": {"300 K": [-0.03, 0.04, 0.24, null], "600 K": [-0.13, 0.0, 0.23, null], "900 K": [-0.17, -0.05, 0.21, null]}, "conductivity_mass_in_electron_masses": {"300 K": [0.3, 0.3, 0.35, null], "600 K": [0.31, 0.32, 0.35, null], "900 K": [0.33, 0.34, 0.37, null]}, "seebeck_mass_in_electron_masses": {"300 K": [0.29, 0.3, 0.32, null], "600 K": [0.3, 0.3, 0.33, null], "900 K": [0.31, 0.32, 0.34, null]}, "highest_power_factor_over_relaxation_time_1e10_W_per_m_K2_s": {"300 K": 2.3, "600 K": null, "900 K": 12}, "doping_at_that_power_factor_per_cm3": {"300 K": 1e+19, "600 K": null, "900 K": 5e+20}, "seebeck_coefficient_at_that_power_factor_microvolt_per_K": {"300 K": -132, "600 K": null, "900 K": -70}, "with_a_coefficient_of_at_least_100_microvolt_per_K": {"highest_power_factor_over_relaxation_time_1e10_W_per_m_K2_s": {"900 K": 12}, "doping_at_that_power_factor_per_cm3": {"900 K": 1e+20}, "seebeck_coefficient_at_that_power_factor_microvolt_per_K": {"900 K": -123}}, "gap_of_these_bands_eV": 0.73}, "ground_state": {"method": "r²SCAN+rVV10", "program": "dft", "energy_above_hull_meV_per_atom": 0, "magnetic_order": "none"}, "notes_on_the_results": {"notes": ["The undoped crystal's own electrons and holes change the coefficient by 10 μV/K or more up to 10¹⁸ per cm³ at 900 K, and the second set's often at heavier doping and lower temperature too. Those values hang on the gap, and on giving electrons and holes the same relaxation time. r²SCAN usually makes a gap too narrow. HSE06 gives these bands a gap of 1.00 eV.", "The bands have a gap of 0.73 eV, against a gap of 0.79 eV without spin–orbit coupling.", "The sums count the calculated bands' states within 1.2 eV of the band edges, with BoltzTraP2's limit on the Fermi function's argument (fd._FD_XMAX) set to 60. For the second set, our script finds the mean squared velocity at each energy in bins of 0.005 meV, on up to eight randomly shifted k-meshes.", "BoltzTraP2 interpolated the bands from 180 k-points that symmetry leaves distinct, and misses further points near the edges by about 1 meV. The crystal's lattice planes lie up to 19.2 Å apart, so each k-point near a band edge was put on a line of 16 across the zone, at right angles to those planes. As a check, the sums were repeated with lines of half as many, and with a Fourier series that is smoother from one line to the next, each time with other random shifts. That changes the given tables of Seebeck coefficients and conductivities by 5% or less, with a coefficient's size taken as at least 86 μV/K and at most 500. Any that it changes by over 5%, or doesn't give, is null, as is an axis's coefficient wherever its conductivity is. So is any mass or power factor that rests on one, or itself changes by over 10%, or whose best doping isn't settled.", "The undoped values hang on the gap, and the coefficient above all on the assumption that electrons and holes have the same relaxation time. At 600 K they hold only for a perfect crystal, since a real one's defects can outnumber so few carriers. At 300 K so few carriers cross the gap that they aren't given.", "A Seebeck coefficient is also null where the Fermi level would lie over 0.5 eV beyond the gap, which wasn't calculated.", "The highest power factor is sought among the dopings of 10¹⁷ to 10²¹ per cm³ that give the coefficient the carriers' own sign, and leave the Fermi level within 0.5 eV of the gap. At 900 K it is still rising at one of those limits. At 900 K its coefficient is under 100 μV/K in size, so the carriers' own conduction of heat would leave a poor thermoelectric.", "The remaining notes are on the crystal's structure and ground state.", "At its size, the gap in r²SCAN+rVV10 is typically 20 to 40% too narrow, by our tests, and can be under half the real one."]}, "run_times": {"this_property": ["r²SCAN single point, 2 runs (16 atoms): 13 s (32 k-points) and 23 s (98 k-points) on 4 vCPUs (AMD EPYC).", "r²SCAN single point with band energies (16 atoms, 72 k-points, bands at 47 k-points): 14 s on 16 vCPUs (AMD EPYC).", "r²SCAN single point with band energies (16 atoms, 72 k-points, bands at 13 k-points): 30 s on 4 vCPUs (AMD EPYC).", "r²SCAN+SOC single point with band energies, 3 runs (16 atoms, 50 k-points): from 14 s (bands at 21 k-points) to 27 s (bands at 51 k-points) on 16 vCPUs, summing to 61 s.", "r²SCAN+SOC single point with band energies (16 atoms, 50 k-points, bands at 122 k-points): 3.3 min on 16 vCPUs (Intel Xeon).", "BoltzTraP2, band interpolation and Boltzmann transport, 3 runs (16 atoms, 11 bands): from 6 s (100 irreducible k-points) to 13 s (180 irreducible k-points) on 4 vCPUs (AMD EPYC), summing to 31 s.", "Together these used 80 vCPU-minutes."]}}